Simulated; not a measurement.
{"formula": "HfCrIr2", "space_group": "P4/mmm", "property": "magnetic ground state among collinear orders", "method": {"name": "r²SCAN", "program": "dft", "known_error": "On metals of V to Ni other than oxides and halides in our tests, it told rightly whether a magnet has a net moment or is an antiferromagnet in 82 of 96, made strong magnets' net moments 14% too large on average, and gave moments to 13 of 22 that have no magnetic order. Its competing phases and elements may have used any of our builds. Put on one zero, their energies agreed within 0.13 meV per atom in nine of ten, but about one magnetic run in fifty ended in another state."}, "notes": ["The moments are spins alone, and a site's is that within a sphere whose radius is about 0.4 of its atom's shortest bond.", "The values with spin–orbit coupling rest on a further run, with no atom moved and the spins started along c. All the others leave it out.", "r²SCAN puts the magnetic metals Cr, Fe and Co too low in energy beside many of their compounds, so one that has been made can seem unstable, most of all where that element is among its competing phases.", "Plain r²SCAN's moments in the antiferromagnetic metals that we tested were about right where the measured ones are large, but 1 to 2 μB too high where those are about 2 μB or less. Plain r²SCAN also gives moments, small or large, to many metals that have no magnetic order."], "caution": "Some of these results are doubtful; see the notes after them.", "values": {"magnetic_order": "antiferromagnetic", "kind_of_order_is_decided_in_this_method": false, "net_moment_μB_per_formula_unit": 0.0, "site_moments_μB": {"Cr": [3.24, -3.24]}, "with_spin_orbit": {"sizes_of_spin_moments_μB": {"Cr": 3.22}}, "without_it_on_the_same_k_points": {"sizes_of_spin_moments_μB": {"Cr": 3.23}}, "list_of_orders": [{"order": "parallel spins", "energy_meV_per_magnetic_atom": 0}, {"order": "the ground state's order (spins opposed in all of the Cr–Cr pairs at 3.61 Å and all at 4.16 Å)", "energy_meV_per_magnetic_atom": 3.3}, {"order": "spins opposed in all of the Cr–Cr pairs at 3.61 Å and 3/4 at 4.16 Å", "energy_meV_per_magnetic_atom": 12.9}, {"order": "spins opposed in all of the Cr–Cr pairs at 3.61 Å and half at 4.16 Å", "energy_meV_per_magnetic_atom": 54}]}, "structure": {"cell": {"a": 4.148, "c": 3.626}, "sites": [["Hf", "1a", 0, 0, 0], ["Cr", "1c", 0.5, 0.5, 0], ["Ir", "2e", 0, 0.5, 0.5]], "relaxed_in": "r²SCAN", "starting_structure": "a calculated one from the Alexandria database"}, "ground_state": {"method": "r²SCAN", "program": "dft", "energy_above_hull_meV_per_atom": 3}, "notes_on_the_results": {"notes": ["By their coarse meshes of k-points, the list's energies can be several meV off.", "The magnetic order is undecided, since the lowest states are too close to rank with confidence. One of them has a net moment of 3.6 μB per formula unit, and the values are for another. Spins are opposed in all of the Cr–Cr pairs at 3.63 Å and in all at 4.15 Å. The spins form alternating (111) layers, 2.3 Å apart.", "This is the lowest state found from ten collinear starts. The list's distances and energies, per Cr, are from rougher runs with fewer k-points, on the structure relaxed from parallel spins. With the two compared states relaxed and with the full k-points, this state lies 3.5 meV per Cr below parallel spins. The list leaves out further states, from +66 up."]}}